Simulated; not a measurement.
{"formula": "Ca3TeO6", "space_group": "R3", "property": "effective masses", "method": {"name": "r²SCAN without spin–orbit coupling or phonons, as the bare bands' conductivity masses, averaged over each edge's carriers at 300 K", "program": "The DFT code and BoltzTraP2 26.3.1", "known_error": "We have no test on bands as narrow as its holes', whose masses depend strongly on the functional, and whose real carriers often hop as small polarons, while in our tests the electrons' masses of 12 semiconductors were 8% off HSE06's."}, "notes": ["A carrier's mass is the harmonic mean over directions.", "The distance to the next band is the least at one k-point, among the states within 0.1 eV of the edge.", "Coordinates of k are in the reciprocal axes of the conventional cell.", "The remaining notes are on the crystal's structure and ground state.", "The gap in r²SCAN is typically 20 to 30% too narrow, by our tests."], "caution": "The crystal's structure or ground state is in some doubt; see the notes after the results.", "structure": {"cell": {"a": 5.683, "c": 14.354}, "sites": [["Ca", "3a", 0, 0, 0], ["Ca", "3a", 0, 0, 0.2253], ["Ca", "3a", 0, 0, 0.4968], ["Te", "3a", 0, 0, 0.7171], ["O", "9b", 0.022, 0.6102, 0.4551], ["O", "9b", 0.0845, 0.3807, 0.3007]], "relaxed_in": "r²SCAN", "starting_structure": "a calculated one from the Alexandria database"}, "values": {"electron_mass_mₑ": 0.6, "electron_masses_by_direction_mₑ": {"in the ab plane": 0.63, "along c": 0.56}, "electron_density_of_states_mass_mₑ": 0.58, "effective_density_of_conduction_states_at_300_K_per_cm3": 1.1e+19, "conduction_bottom_at": "Γ", "distance_to_the_next_conduction_band_eV": 2.36, "hole_mass_mₑ": 5.1, "hole_masses_by_direction_mₑ": {"in the ab plane": 4.0, "along c": 10}, "hole_density_of_states_mass_mₑ": 10, "effective_density_of_valence_states_at_300_K_per_cm3": 8e+20, "valence_top_at": "zone-boundary point k = (0.5, 0, 0.5)", "distance_to_the_next_valence_band_eV": 0.05}, "ground_state": {"method": "r²SCAN", "program": "dft", "energy_above_hull_meV_per_atom": 32, "magnetic_order": "none"}, "notes_on_the_results": {"notes": ["The remaining notes are on the crystal's structure and ground state.", "The crystal lies 32 meV per atom above another structure of this formula, one built by analogy with a form of Mg₃TeO₆, in space group R-3.", "Another structure of this formula, one from the Materials Project in space group P2_1/c, lies 30 meV per atom below the crystal."]}, "run_times": {"this_property": ["r²SCAN single point with band energies, 2 runs (10 atoms, 4×4×4 k-mesh): 16 s (bands at 74 k-points) and 18 s (bands at 94 k-points) on 4 vCPUs (AMD EPYC).", "r²SCAN single point with band energies, 3 runs (10 atoms, 4×4×4 k-mesh): from 8 s (bands at 295 k-points) to 15 s (bands at 320 k-points) on 16 vCPUs (AMD EPYC), summing to 35 s.", "BoltzTraP2, band interpolation and Boltzmann transport (10 atoms, 4 bands, 423 irreducible k-points): 9 s on 4 vCPUs (AMD EPYC).", "Together these used 12 vCPU-minutes."]}}